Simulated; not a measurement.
{"formula": "EuFeTeO6", "space_group": "P-31c", "property": "effective masses", "method": {"name": "r²SCAN+U without spin–orbit coupling or phonons, as the bare bands' conductivity masses, averaged over each edge's carriers at 300 K", "program": "The DFT code and BoltzTraP2 26.3.1"}, "notes": ["A carrier's mass is the harmonic mean over directions.", "The distance to the next band is the least at one k-point, among the states within 0.1 eV of the edge.", "The masses are averaged over magnetic domains.", "A density-of-states mass is that of one band with both spins which would hold as many carriers.", "Spin–orbit coupling on its heavy atoms can change the masses markedly.", "The moments are held in their order, which a real crystal may have lost at 300 K. Another order, even of nearly the same energy, can halve or double a heavy mass.", "These masses can depend strongly on the U, and with the same U two codes differed by a quarter in one of our tests. Real carriers in such a crystal may hop as small polarons, which are left out.", "Coordinates of k are in the reciprocal axes of the conventional cell.", "The remaining notes are on the crystal's structure and ground state.", "r²SCAN puts Eu's filled 4f levels too high, which narrows the gap of a compound of divalent Eu or closes it, and its volume can be 5% too small. It also binds trivalent Eu too weakly, by about 0.6 eV for each Eu atom beyond its usual error, in our test against measurement.", "Beside the open 4f shell of trivalent Ce, Eu or Yb, the gap in r²SCAN+U usually opens at the 4f levels, and was 4 to 8 times too narrow in our tests on five oxides.", "r²SCAN+U can choose the wrong magnetic order, or give one to a crystal that really has none."], "caution": "Some of these results are doubtful; see the notes after them.", "values": {"electron_mass_mₑ": 12, "electron_masses_by_direction_mₑ": {"in the ab plane": 14, "along c": 9.7}, "electron_density_of_states_mass_mₑ": 10, "effective_density_of_conduction_states_at_300_K_per_cm3": 7.9e+20, "conduction_bottom_at": "near k = (0.42, 0.17, 0.28)", "distance_to_the_next_conduction_band_of_its_spin_eV": 0.0, "distance_to_the_conduction_bottom_of_the_other_spin_eV": 2.07, "hole_mass_mₑ": 3.4, "hole_masses_by_direction_mₑ": {"in the ab plane": 3.0, "along c": 4.7}, "hole_density_of_states_mass_mₑ": 3.8, "effective_density_of_valence_states_at_300_K_per_cm3": 1.8e+20, "valence_top_at": "near k = (0.64, −0.28, 0.46)", "distance_to_the_next_valence_band_of_its_spin_eV": 0.03, "distance_to_the_valence_top_of_the_other_spin_eV": 0.85}, "structure": {"cell": {"a": 5.182, "c": 10.003}, "sites": [["Eu", "2b", 0, 0, 0], ["Fe", "2c", "1/3", "2/3", 0.25], ["Te", "2d", "2/3", "1/3", 0.25], ["O", "12i", 0.0134, 0.3725, 0.6421]], "relaxed_in": "r²SCAN+U (U = 2.5 eV on Fe)", "starting_structure": "a guess, made by putting other elements into another crystal's structure, and relaxing or resizing it with learned potentials"}, "ground_state": {"method": "r²SCAN+U", "program": "dft", "energy_above_hull_meV_per_atom": 0, "magnetic_order": "ferromagnetic"}, "notes_on_the_results": {"notes": ["HSE06 puts the conduction bottom near k = (0.36, 0.28, 0.48), so the electrons' masses may differ from these.", "HSE06 puts the valence top near k = (0.36, 0.28, 0.48), so the holes' masses may differ from these.", "The gap of these bands, 0.24 eV, is well under HSE06's, 2.46, but HSE06 can overstate the gaps of such compounds, so either may be the nearer.", "The real crystal may be a metal, without these band edges.", "A check of the slopes at some points suggests that the interpolation makes the electrons about 7% too light.", "The remaining notes are on the crystal's structure and ground state.", "Its Eu has a moment of about 6 μB, which marks it as trivalent, or nearly so. The real trivalent ion has no moment in its ground state, since its orbital moment, which is left out here, cancels its spin. r²SCAN+U also puts its one empty majority-spin 4f level at or just above the Fermi level, which closes any real gap or makes it far too narrow.", "A distortion to a lower symmetry strains the crystal by up to 0.9% and shifts atoms by up to 0.02 Å, which is averaged out in the structure that is given."], "on_the_method": {"known_error": "We have no test on magnets or on bands as narrow as its electrons' and holes', whose masses depend strongly on the functional and the U, and whose real carriers often hop as small polarons."}}, "run_times": {"this_property": ["r²SCAN+U single point with band energies, 6 runs (18 atoms, 160 k-points, spin-polarised): from 20 s (bands at 78 k-points) to 2.0 min (bands at 279 k-points) on 16 vCPUs, summing to 5.3 min.", "BoltzTraP2, band interpolation and Boltzmann transport (18 atoms, 6 bands, 449 irreducible k-points): 7 s on 4 vCPUs (AMD EPYC).", "Together these used 86 vCPU-minutes."]}}